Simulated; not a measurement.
{"formula": "Ba4Bi2O", "space_group": "I4mm", "property": "point defect", "of": {"defect": "La on Ba's site", "site": ["Ba", "4b", 0, 0.5, 0.1632]}, "method": {"name": "r²SCAN+rVV10 supercell at one k-point, searched from several starting structures in PBEsol, relaxed in VASP, given its energies by single points in our DFT code, corrected for its size, and set against HSE06's band edges", "program": "VASP 6.6.1 for the supercells' structures, with our DFT code for their energies, our DFT code for the band edges and the permittivity, and pydefect 0.10.1 for the correction", "known_error": "Twenty donors' levels were 0.15 eV from measured ones on average, but the seven deeper than 0.1 eV were 0.4 off and the worst 1.4; formation energies were 0.5 eV off for Schottky and Frenkel pairs, nearly all in halides, and a like calculation of neutral oxygen vacancies was 0.8 eV off. All those tests but the oxygen vacancies' had VASP's energies for the supercells, and not our DFT code's. The cells weren't relaxed again in our DFT code, which would usually change the energies only slightly."}, "notes": ["Only the nearest neighbours are listed, so longer bonds may be left out.", "The remaining notes are on the crystal's structure and ground state.", "The ground state's two gaps alone don't show whether spin–orbit coupling has inverted the bands.", "Without spin–orbit coupling, the gap in r²SCAN+rVV10 of a compound of Pb, Bi or Po can be far wider than the real one, as it is in PbTe and Bi₂Te₃.", "With spin–orbit coupling a gap in r²SCAN+rVV10 is usually too narrow, unless the bands are inverted, so it needn't be nearer the real one than the gap without."], "caution": "Some of these results are doubtful; see the notes after them.", "structure": {"cell": {"a": 5.26, "c": 18.766}, "sites": [["Ba", "2a", 0, 0, 0], ["Ba", "2a", 0, 0, 0.3436], ["Ba", "4b", 0, 0.5, 0.1632], ["Bi", "2a", 0, 0, 0.5276], ["Bi", "2a", 0, 0, 0.8023], ["O", "2a", 0, 0, 0.144]], "relaxed_in": "r²SCAN+rVV10", "starting_structure": "a calculated one from the Materials Project"}, "values": {"host_band_gap_eV": 1.07, "stable_charges": [1, 0], "further_charges_may_be_stable": true, "transition_levels": [{"charges": "+1/0", "above_valence_band_eV": 1.06, "below_conduction_band_eV": 0.01, "kind": "shallow donor"}], "formation_energy_with_fermi_level_at_valence_band_top_eV": {"+1": -0.56, "0": 0.5}, "formation_energy_with_fermi_level_in_mid_gap_eV": -0.03, "growth_for_these_energies": {"favours_the_defect": "most", "chemical_potentials_from_elements_at_0_K_eV": {"La": -0.43, "Ba": 0.0}, "in_equilibrium_with": ["solid Ba₅Bi₃ from the Materials Project", "solid La₂O₃ from the Materials Project"]}}, "ground_state": {"method": "r²SCAN+rVV10", "program": "our DFT code", "energy_above_hull_meV_per_atom": 0, "magnetic_order": "none"}, "notes_on_the_results": {"notes": ["Charges from +1 to −1 were calculated, in a supercell of 56 atoms whose images lie 10.5 Å apart. There, at one mean-value k-point, away from Γ, VASP relaxed eleven defect structures with PBEsol, and then, with r²SCAN+rVV10, the best at each charge that the defect held. A relaxation stops, often at its first step in the second functional, once it is predicted to gain under 4 meV more in the first or 8 meV in the second, and that gain is counted. One that runs out of steps may have up to 50 meV left. The size correction (after Kumagai and Oba) uses a static permittivity of 19 to 24 by axis. Of three sites it is on the one that is lowest at a charge of +1, by 0.40 and 1.28 eV in PBEsol. Its other charges were started only there, and on another site its levels may differ.", "Aligned by the mean electrostatic potential, HSE06's valence-band top lies 0.18 eV below r²SCAN+rVV10's, and its conduction-band bottom 0.12 eV above r²SCAN+rVV10's, whose gap is 0.78 eV with the supercell's settings. These values leave out spin–orbit coupling, which narrows the ground state's gap by 0.52 eV. Unless it is said below, a deep level stays put while those edges move, so its depth changes by that edge's shift.", "The formation energies and levels are from single points in our DFT code with r²SCAN+rVV10, at the same k-point, on the structures that VASP relaxed: the perfect cell's and the defect's at charges of +1, 0 and −1. The elements' energies are our DFT code's too, as the chemical potentials are. The structures, the spins, the orbitals that decide which states count and the band masses are VASP's. So are r²SCAN's own gap and band edges above.", "The level (+1/0) is shallow: no deeper state of its electron was found by a search that began in PBEsol, and a hydrogen-like model with a calculated band mass of 0.22 free-electron masses binds it by under 0.01 eV.", "At a charge of +1, it has 2 O at 2.33 Å and 4 Bi at 3.55 to 3.65 Å, where Ba had 2 O at 2.65 Å and 4 Bi at 3.66 to 3.71 Å.", "Where La has a partly filled d or f shell, its levels are less sure, since r²SCAN misplaces such a shell. At a charge of −1 the extra electrons spread widely from each of the search's usual starting structures that settled in PBEsol, whose conduction band lies too low. So three distorted starting structures were relaxed again at a k-point where that band lies 0.24 eV higher. None gave a settled structure with those electrons localised in the gap. A DX centre isn't ruled out.", "With the Fermi level at the valence-band top, the formation energy is 2.49 eV at a charge of −1. By these runs that charge is never stable, and in a larger cell the defect may not keep it.", "O₂ is taken as no richer than at 1000 K and 1 bar, and all else is at 0 K. With the Fermi level less than 0.56 eV above the valence-band top its energy is below zero, so it would form until it had pushed the Fermi level back."]}, "run_times": {"this_property": ["Our DFT code, r²SCAN single point, 2 runs (7 atoms): 6 s (36 k-points) and 18 s (147 k-points) on 4 vCPUs (Intel Xeon).", "Our DFT code, r²SCAN single point with band energies, 2 runs (7 atoms, 100 k-points): 8 s (bands at 3 k-points) and 15 s (bands at 59 k-points) on 4 vCPUs.", "Our DFT code, HSE06 single point with band energies (7 atoms, 75 k-points, bands at 1 k-point): 65 s on 16 vCPUs (AMD EPYC).", "Our DFT code, r²SCAN single point with band energies (7 atoms, 64 k-points, bands at 4 k-points): 9 s on 4 vCPUs (AMD EPYC).", "Our DFT code, r²SCAN DFPT Γ-point phonons, permittivity and Born charges with their ground state (7 atoms, 100 k-points, 600-point k-mesh for the density and further k-points of its own for the field's response): 52 s on 16 vCPUs (AMD EPYC).", "pydefect, finite-size charge corrections, 13 runs: 2 to 3 s each on 4 vCPUs, summing to 32 s.", "Our DFT code, r²SCAN+rVV10 single point, 4 runs (56 atoms, 1 k-point): from 46 s to 3.0 min (spin-polarised) on 4 vCPUs (Intel Xeon), summing to 6.5 min.", "Our DFT code, r²SCAN+rVV10 single point with band energies (7 atoms, 64 k-points, bands at 4 k-points): 18 s on 4 vCPUs (Intel Xeon).", "Its runs, timed or not, include those on the perfect crystal, and any on an element, but not those behind its hull of competing phases."]}}